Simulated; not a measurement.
{"material": "Ni₃Si on GaN(0001)", "family": "contacts to nitride semiconductors", "design": {"semiconductor": "GaN", "face": "(0001)", "contact": "Ni3Si"}, "name": "Ni₃Si on GaN(0001)", "semiconductor": "GaN", "semiconductor_face": "(0001)", "contact": "Ni3Si", "contact_structure": "Cu₃Au type", "contact_space_group": "Pm-3m", "spin": "none, so any magnetic order is left out", "terminating_element": null, "segregated_element": null, "method": "Periodic cells of alternating semiconductor and contact, each with two interfaces and its own orientation of the contact, which takes the strain. The learned potential PET-MAD chose each cell's endings and arrangement. Our DFT code then relaxed all but the semiconductor's middle in r²SCAN (PAW, 480 eV). A barrier joins r²SCAN's Fermi level to the bulk's HSE06 band edges through the electrostatic potential in that middle, with spin–orbit coupling in the valence edge. It is the named face's, and the interface energy is the mean of that face's and the opposite one's. The interface energy is against the bulk semiconductor and the strained contact, whose strain energy is the learned potential's, at the chemical potentials given, which are in the middle of any range that is left free, and against the pure element for any added atoms. That with no reservoir has each cell at the potentials that favour it least, of those that the two crystals allow. A relaxation has settled once its forces are under 0.12 eV/Å and the next step promises under 0.03 eV, or once they are under 0.35 eV/Å and two steps have gained under 0.03 eV.", "check_against_measurements": {"summary": "This method failed its comparison with measurements on such contacts. Against published electron barriers of 13 contacts on GaN and AlN, it was 1.16 eV off (root mean square), though studies of n-type and p-type layers differ by more than that among themselves. Within one study, the difference between two contacts was 1.00 eV off, which is worse than the 0.42 eV of predicting none. AlGaN₂, BN, most compounds and interface energies are unchecked. That comparison came before the search was made to favour stoichiometric faces, and a rerun of most of its cases was still worse than predicting none. The calculated gaps of GaN and AlN are 3.15 and 5.61 eV, against a measured 3.43 (Liu et al., MRS Proceedings) and 6.02 (Physical Review B 82, 075208, 2010). So these values are this method's, and aren't known to be a real contact's.", "properties": {}}, "notes": ["with one cell, the barrier is that of the arrangement found, and another search could give a different one", "on this polar face the barrier is rough, as the potential's slope in the semiconductor's middle is followed in a straight line to the face", "every interface is clean and at 0 K; the search lets the outer 3 to 4 Å of each crystal mix, which for a reactive metal can take up most or all of the contact, as that may be only 11 Å thick", "the search is short and can miss the lowest arrangement, and the barriers have no image lowering or band bending", "the k-mesh is shifted to leave out the zone's centre, so states at a band's very edge aren't sampled; a negative barrier means that the Fermi level lies in the band, and its size is rough", "VASP supplied the band edges' small steps from the k-mesh to the true extrema, and the spin–orbit shift", "in choosing the cells, any more or less N than a stoichiometric face has was priced at whichever end of the semiconductor's range of chemical potentials favours it least", "the search could add or remove outer atoms, so the element that meets the contact needn't be the one that usually ends this face"], "electron_barrier_eV": 1.39, "hole_barrier_eV": 1.77, "hse06_band_gap_eV": 3.15, "interface_energy_J_per_m2": 1.92, "interface_energy_with_no_reservoir_J_per_m2": 2.26, "values_are": "means over the cells", "cells_without_a_result": 0, "barrier_standard_error_eV": 0.27, "barrier_standard_error_is": "from the 0.27 eV by which such a contact's cells usually scatter", "chemical_potentials_against_the_elements_eV": {"Ga": -0.65, "N": -0.65, "Ni": -0.29, "Si": -0.87}, "cells": [{"contact_face": "(111)", "contact_strains_percent": [-0.6, -0.6], "area_angstrom2": 61.6, "formula": "Ga63N63Ni57Si22", "electron_barrier_eV": 1.39, "hole_barrier_eV": 1.77, "interface_energy_J_per_m2": 1.92, "rough_electron_barrier_at_the_opposite_face_eV": 1.12, "k_mesh": [4, 4, 1], "largest_force_eV_per_angstrom": 0.071, "relaxation_settled": true, "thickest_mixed_layer_angstrom": 0.0, "contact_atoms": 79, "contact_atoms_over_3.6_angstrom_from_the_semiconductors": 59, "structure_from_the_learned_potential": {"lattice_angstrom": [[-1.594, 8.284, 0.0], [-6.377, -5.523, 0.0], [1.811, 1.097, 37.555]], "species": ["Si", "Si", "Ni", "Ni", "Ni", "Si", "Ni", "Ni", "Ni", "Ni", "Ni", "Ni", "Ni", "Si", "Si", "Si", "Ni", "Ni", "Ni", "N", "N", "N", "N", "N", "N", "N", "Ga", "Ga", "Ga", "Ga", "Ga", "Ga", "Ga", "N", "N", "N", "N", "N", "N", "N", "Ga", "Ga", "Ga", "Ga", "Ga", "Ga", "Ga", "N", "N", "N", "N", "N", "N", "N", "Ga", "Ga", "Ga", "Ga", "Ga", "Ga", "Ga", "N", "N", "N", "N", "N", "N", "N", "Ga", "Ga", "Ga", "Ga", "Ga", "Ga", "Ga", "N", "N", "N", "N", "N", "N", "N", "Ga", "Ga", "Ga", "Ga", "Ga", "Ga", "Ga", "N", "N", "N", "N", "N", "N", "N", "Ga", "Ga", "Ga", "Ga", "Ga", "Ga", "Ga", "N", "N", "N", "N", "N", "N", "N", "Ga", "Ga", "Ga", "Ga", "Ga", "Ga", "Ga", "N", "N", "N", "N", "N", "N", "N", "Ga", "Ga", "Ga", "Ga", "Ga", "Ga", "Ga", "N", "N", "N", "N", "N", "N", "N", "Ga", "Ga", "Ga", "Ga", "Ga", "Ga", "Ga", "Ni", "Ni", "Ni", "Ni", "Ni", "Ni", "Si", "Ni", "Si", "Si", "Si", "Ni", "Ni", "Ni", "Ni", "Ni", "Ni", "Si", "Ni", "Si", "Ni", "Ni", "Ni", "Si", "Ni", "Ni", "Ni", "Ni", "Ni", "Ni", "Ni", "Ni", "Ni", "Si", "Si", "Si", "Ni", "Ni", "Ni", "Ni", "Ni", "Ni", "Ni", "Ni", "Ni", "Si", "Si", "Si", "Ni", "Ni", "Ni", "Ni", "Ni", "Ni", "Ni", "Ni", "Ni", "Si", "Si", "Si"], "cartesian_positions_angstrom": [[-0.244, 0.058, -14.536], [-4.985, -0.892, -14.39], [-5.792, 3.26, -14.454], [-1.746, 1.843, -14.473], [-2.57, 6.129, -14.468], [-3.374, 3.716, -14.33], [-6.541, 0.984, -14.353], [-4.183, 1.405, -14.298], [-2.616, -0.421, -14.328], [-3.363, -2.707, -14.214], [-5.781, -3.175, -14.234], [-0.996, 4.211, -14.198], [-7.239, 2.652, -12.544], [-2.99, 0.761, -12.485], [-4.496, -3.516, -12.44], [-7.193, 0.174, -12.425], [-3.035, 5.127, -12.44], [-4.646, 2.941, -12.399], [-2.064, 2.812, -12.403], [-3.184, 0.074, -10.847], [-4.742, -2.821, -10.809], [-6.448, -0.01, -10.805], [-7.932, 2.759, -10.728], [-3.192, 5.512, -10.585], [-1.6, 2.761, -10.568], [-4.759, 2.762, -10.51], [-4.789, -0.93, -10.252], [-1.557, -0.912, -10.15], [-6.389, -3.709, -10.09], [-6.371, 1.854, -10.03], [-1.623, 4.575, -9.963], [-4.745, 4.597, -9.956], [-3.179, 1.872, -9.936], [-4.781, -0.921, -8.247], [-1.601, -0.902, -8.158], [-6.362, -3.678, -8.121], [-6.378, 1.824, -8.084], [-1.581, 4.603, -8.04], [-4.785, 4.616, -8.033], [-3.188, 1.828, -8.02], [-0.006, 0.002, -7.475], [-3.195, -0.027, -7.477], [-4.792, -2.74, -7.473], [-6.35, -0.008, -7.463], [-3.18, 5.552, -7.448], [-1.576, 2.75, -7.433], [-4.793, 2.762, -7.427], [-4.786, -2.75, -5.524], [-6.363, -0.004, -5.518], [-3.194, -0.013, -5.526], [-4.786, 2.763, -5.49], [-0.002, 0.0, -5.522], [-1.589, 2.757, -5.494], [-3.182, 5.532, -5.504], [-6.371, -3.684, -4.864], [-1.589, 4.604, -4.867], [-4.78, -0.921, -4.858], [-6.38, 1.839, -4.866], [-1.593, -0.915, -4.864], [-3.189, 1.834, -4.868], [-4.782, 4.61, -4.869], [-6.377, -3.682, -2.917], [-1.594, 4.602, -2.917], [-4.783, -0.92, -2.917], [-6.377, 1.841, -2.917], [-1.594, -0.92, -2.917], [-3.188, 1.841, -2.917], [-4.783, 4.602, -2.917], [-4.783, -2.761, -2.277], [-6.377, 0.0, -2.277], [-3.188, 0.0, -2.277], [-4.783, 2.761, -2.277], [0.0, 0.0, -2.277], [-1.594, 2.761, -2.277], [-3.188, 5.522, -2.277], [-4.783, -2.761, -0.32], [-6.377, 0.0, -0.32], [-3.188, 0.0, -0.32], [-4.783, 2.761, -0.32], [0.0, 0.0, -0.32], [-1.594, 2.761, -0.32], [-3.188, 5.522, -0.32], [-6.377, -3.682, 0.32], [-1.594, 4.602, 0.32], [-4.783, -0.92, 0.32], [-6.377, 1.841, 0.32], [-1.594, -0.92, 0.32], [-3.188, 1.841, 0.32], [-4.783, 4.602, 0.32], [-6.377, -3.682, 2.277], [-1.594, 4.602, 2.277], [-4.783, -0.92, 2.277], [-6.377, 1.841, 2.277], [-1.594, -0.92, 2.277], [-3.188, 1.841, 2.277], [-4.783, 4.602, 2.277], [-4.783, -2.761, 2.917], [-6.377, 0.0, 2.917], [-3.188, 0.0, 2.917], [-4.783, 2.761, 2.917], [0.0, 0.0, 2.917], [-1.594, 2.761, 2.917], [-3.188, 5.522, 2.917], [-4.782, -2.762, 4.873], [-6.379, -0.004, 4.874], [-3.189, -0.0, 4.87], [-4.781, 2.758, 4.874], [-0.004, -0.001, 4.874], [-1.598, 2.761, 4.874], [-3.188, 5.521, 4.873], [-6.38, -3.679, 5.502], [-1.596, 4.6, 5.511], [-4.78, -0.919, 5.506], [-6.378, 1.84, 5.5], [-1.6, -0.922, 5.508], [-3.187, 1.836, 5.513], [-4.781, 4.6, 5.505], [-6.38, 1.841, 7.455], [-4.78, -0.918, 7.462], [-6.382, -3.676, 7.46], [-1.604, -0.926, 7.466], [-4.782, 4.597, 7.463], [-3.187, 1.83, 7.474], [-1.598, 4.599, 7.474], [-0.01, 0.001, 8.067], [-4.782, -2.758, 8.08], [-6.372, 0.001, 8.086], [-4.782, 2.754, 8.087], [-1.6, 2.758, 8.108], [-3.194, 5.522, 8.104], [-3.191, -0.008, 8.13], [-0.021, 0.016, 10.02], [-6.365, 0.02, 10.043], [-4.772, -2.758, 10.038], [-4.786, 2.74, 10.05], [-3.199, 5.515, 10.072], [-1.594, 2.757, 10.081], [-3.193, -0.024, 10.1], [-6.418, 1.87, 10.673], [-6.345, -3.678, 10.684], [-1.569, 4.627, 10.702], [-4.802, 4.572, 10.704], [-3.195, 1.819, 10.767], [-1.572, -0.929, 10.779], [-4.812, -0.938, 10.793], [-7.298, 2.923, 12.971], [-5.045, -2.974, 12.987], [-6.692, -1.204, 13.0], [-1.917, 6.178, 12.996], [-4.844, 3.64, 13.064], [-1.832, -0.231, 13.122], [-2.564, 3.969, 13.147], [-4.292, -0.602, 13.138], [-5.757, 1.175, 13.181], [-4.342, 5.908, 13.199], [-0.943, 1.934, 13.203], [-3.291, 1.754, 13.185], [-6.06, 2.543, 15.087], [-2.935, 5.268, 15.101], [-1.354, 3.415, 15.107], [-6.085, -3.953, 15.109], [-6.894, 0.21, 15.085], [-5.313, -1.616, 15.064], [-5.348, 4.864, 15.16], [-2.091, 7.577, 15.06], [-4.48, 0.715, 15.168], [-2.928, -1.14, 15.175], [-2.088, 1.103, 15.205], [-3.744, 2.974, 15.253], [-3.159, 6.678, 17.142], [-4.782, 2.071, 17.177], [-6.35, -2.528, 17.109], [-0.761, 0.69, 17.162], [-3.96, 4.385, 17.147], [-5.565, -0.235, 17.141], [-7.161, 1.601, 17.095], [-2.368, 2.53, 17.174], [-3.963, -2.059, 17.17], [-3.168, 0.229, 17.195], [-6.354, 3.913, 17.155], [-1.569, 4.832, 17.14], [-4.233, -0.698, 19.191], [-7.4, 2.969, 19.124], [-2.639, 3.921, 19.161], [-3.446, 1.61, 19.18], [-5.042, -2.994, 19.138], [-1.824, 6.212, 19.156], [-1.834, -0.234, 19.18], [-5.018, 3.475, 19.146], [-6.624, -1.164, 19.155], [-5.826, 1.132, 19.146], [-1.045, 2.068, 19.141], [-4.222, 5.766, 19.153], [-6.864, 0.2, 21.187], [-2.121, 1.152, 21.183], [-5.315, 4.868, 21.14], [-6.048, 2.525, 21.104], [-1.333, 3.442, 21.16], [-2.885, -1.157, 21.224], [-4.498, 0.668, 21.211], [-6.118, -3.953, 21.101], [-2.886, 5.315, 21.179], [-2.093, 7.577, 21.173], [-3.688, 3.003, 21.162], [-5.292, -1.605, 21.199]]}, "structure_relaxed_in_r2scan": {"lattice_angstrom": [[-1.594, 8.284, 0.0], [-6.377, -5.523, 0.0], [1.809, 1.084, 37.559]], "species": ["Si", "Si", "Ni", "Ni", "Ni", "Si", "Ni", "Ni", "Ni", "Ni", "Ni", "Ni", "Ni", "Si", "Si", "Si", "Ni", "Ni", "Ni", "N", "N", "N", "N", "N", "N", "N", "Ga", "Ga", "Ga", "Ga", "Ga", "Ga", "Ga", "N", "N", "N", "N", "N", "N", "N", "Ga", "Ga", "Ga", "Ga", "Ga", "Ga", "Ga", "N", "N", "N", "N", "N", "N", "N", "Ga", "Ga", "Ga", "Ga", "Ga", "Ga", "Ga", "N", "N", "N", "N", "N", "N", "N", "Ga", "Ga", "Ga", "Ga", "Ga", "Ga", "Ga", "N", "N", "N", "N", "N", "N", "N", "Ga", "Ga", "Ga", "Ga", "Ga", "Ga", "Ga", "N", "N", "N", "N", "N", "N", "N", "Ga", "Ga", "Ga", "Ga", "Ga", "Ga", "Ga", "N", "N", "N", "N", "N", "N", "N", "Ga", "Ga", "Ga", "Ga", "Ga", "Ga", "Ga", "N", "N", "N", "N", "N", "N", "N", "Ga", "Ga", "Ga", "Ga", "Ga", "Ga", "Ga", "N", "N", "N", "N", "N", "N", "N", "Ga", "Ga", "Ga", "Ga", "Ga", "Ga", "Ga", "Ni", "Ni", "Ni", "Ni", "Ni", "Ni", "Si", "Ni", "Si", "Si", "Si", "Ni", "Ni", "Ni", "Ni", "Ni", "Ni", "Si", "Ni", "Si", "Ni", "Ni", "Ni", "Si", "Ni", "Ni", "Ni", "Ni", "Ni", "Ni", "Ni", "Ni", "Ni", "Si", "Si", "Si", "Ni", "Ni", "Ni", "Ni", "Ni", "Ni", "Ni", "Ni", "Ni", "Si", "Si", "Si", "Ni", "Ni", "Ni", "Ni", "Ni", "Ni", "Ni", "Ni", "Ni", "Si", "Si", "Si"], "cartesian_positions_angstrom": [[-0.222, 0.078, -14.555], [-4.982, -0.886, -14.461], [-5.801, 3.281, -14.454], [-1.733, 1.841, -14.45], [-2.544, 6.156, -14.442], [-3.378, 3.714, -14.332], [-6.518, 0.965, -14.36], [-4.159, 1.42, -14.299], [-2.635, -0.405, -14.328], [-3.358, -2.718, -14.235], [-5.75, -3.14, -14.263], [-0.998, 4.236, -14.194], [-7.251, 2.621, -12.559], [-2.988, 0.772, -12.476], [-4.486, -3.507, -12.443], [-7.211, 0.194, -12.416], [-3.074, 5.145, -12.447], [-4.652, 2.948, -12.415], [-2.07, 2.845, -12.414], [-3.182, 0.081, -10.84], [-4.748, -2.824, -10.811], [-6.459, -0.01, -10.8], [-7.937, 2.754, -10.722], [-3.192, 5.51, -10.575], [-1.612, 2.756, -10.556], [-4.768, 2.762, -10.51], [-4.793, -0.929, -10.252], [-1.559, -0.915, -10.145], [-6.4, -3.713, -10.096], [-6.375, 1.855, -10.031], [-1.627, 4.568, -9.961], [-4.75, 4.594, -9.959], [-3.19, 1.876, -9.93], [-4.785, -0.922, -8.245], [-1.604, -0.904, -8.152], [-6.365, -3.682, -8.121], [-6.382, 1.824, -8.081], [-1.586, 4.599, -8.034], [-4.786, 4.614, -8.032], [-3.194, 1.828, -8.013], [-0.009, -0.0, -7.475], [-3.2, -0.028, -7.478], [-4.795, -2.742, -7.477], [-6.354, -0.01, -7.465], [-3.183, 5.55, -7.449], [-1.578, 2.746, -7.434], [-4.799, 2.76, -7.427], [-4.788, -2.751, -5.521], [-6.364, -0.005, -5.514], [-3.196, -0.014, -5.522], [-4.788, 2.763, -5.486], [-0.004, -0.0, -5.518], [-1.591, 2.755, -5.491], [-3.184, 5.53, -5.501], [-6.373, -3.684, -4.866], [-1.59, 4.602, -4.87], [-4.782, -0.923, -4.859], [-6.382, 1.838, -4.868], [-1.596, -0.917, -4.866], [-3.191, 1.833, -4.871], [-4.784, 4.61, -4.871], [-6.377, -3.682, -2.917], [-1.594, 4.602, -2.917], [-4.783, -0.92, -2.917], [-6.377, 1.841, -2.917], [-1.594, -0.92, -2.917], [-3.188, 1.841, -2.917], [-4.783, 4.602, -2.917], [-4.783, -2.761, -2.277], [-6.377, 0.0, -2.277], [-3.188, 0.0, -2.277], [-4.783, 2.761, -2.277], [0.0, 0.0, -2.277], [-1.594, 2.761, -2.277], [-3.188, 5.522, -2.277], [-4.783, -2.761, -0.32], [-6.377, 0.0, -0.32], [-3.188, 0.0, -0.32], [-4.783, 2.761, -0.32], [0.0, 0.0, -0.32], [-1.594, 2.761, -0.32], [-3.188, 5.522, -0.32], [-6.377, -3.682, 0.32], [-1.594, 4.602, 0.32], [-4.783, -0.92, 0.32], [-6.377, 1.841, 0.32], [-1.594, -0.92, 0.32], [-3.188, 1.841, 0.32], [-4.783, 4.602, 0.32], [-6.377, -3.682, 2.277], [-1.594, 4.602, 2.277], [-4.783, -0.92, 2.277], [-6.377, 1.841, 2.277], [-1.594, -0.92, 2.277], [-3.188, 1.841, 2.277], [-4.783, 4.602, 2.277], [-4.783, -2.761, 2.917], [-6.377, 0.0, 2.917], [-3.188, 0.0, 2.917], [-4.783, 2.761, 2.917], [0.0, 0.0, 2.917], [-1.594, 2.761, 2.917], [-3.188, 5.522, 2.917], [-4.782, -2.761, 4.871], [-6.379, -0.005, 4.871], [-3.19, -0.001, 4.869], [-4.78, 2.758, 4.871], [-0.004, -0.001, 4.871], [-1.599, 2.761, 4.871], [-3.188, 5.521, 4.871], [-6.38, -3.679, 5.5], [-1.597, 4.6, 5.513], [-4.781, -0.918, 5.509], [-6.378, 1.838, 5.498], [-1.601, -0.924, 5.509], [-3.187, 1.834, 5.515], [-4.781, 4.6, 5.504], [-6.381, 1.838, 7.448], [-4.781, -0.916, 7.464], [-6.383, -3.675, 7.452], [-1.607, -0.927, 7.464], [-4.782, 4.597, 7.457], [-3.186, 1.827, 7.474], [-1.598, 4.599, 7.472], [-0.008, 0.0, 8.061], [-4.783, -2.759, 8.078], [-6.376, 0.0, 8.097], [-4.785, 2.753, 8.083], [-1.599, 2.757, 8.111], [-3.194, 5.52, 8.111], [-3.192, -0.012, 8.141], [-0.018, 0.012, 10.003], [-6.374, 0.022, 10.048], [-4.776, -2.759, 10.028], [-4.789, 2.738, 10.036], [-3.202, 5.509, 10.069], [-1.591, 2.756, 10.075], [-3.192, -0.028, 10.116], [-6.414, 1.872, 10.678], [-6.348, -3.686, 10.68], [-1.573, 4.621, 10.738], [-4.804, 4.571, 10.703], [-3.196, 1.828, 10.753], [-1.557, -0.934, 10.786], [-4.822, -0.946, 10.811], [-7.289, 2.93, 12.933], [-5.027, -2.968, 12.954], [-6.689, -1.197, 13.0], [-1.949, 6.187, 13.001], [-4.858, 3.625, 13.043], [-1.841, -0.234, 13.13], [-2.554, 3.972, 13.128], [-4.31, -0.585, 13.15], [-5.795, 1.176, 13.23], [-4.362, 5.908, 13.252], [-0.924, 1.927, 13.228], [-3.286, 1.756, 13.186], [-6.072, 2.554, 15.095], [-2.931, 5.275, 15.101], [-1.351, 3.413, 15.102], [-6.067, -3.949, 15.111], [-6.899, 0.205, 15.099], [-5.33, -1.621, 15.044], [-5.343, 4.854, 15.159], [-2.082, 7.567, 15.037], [-4.472, 0.732, 15.172], [-2.946, -1.132, 15.187], [-2.078, 1.095, 15.197], [-3.743, 2.983, 15.234], [-3.155, 6.693, 17.129], [-4.781, 2.088, 17.167], [-6.352, -2.511, 17.104], [-0.748, 0.693, 17.15], [-3.945, 4.39, 17.136], [-5.55, -0.235, 17.128], [-7.16, 1.604, 17.088], [-2.371, 2.527, 17.154], [-3.967, -2.068, 17.165], [-3.166, 0.235, 17.218], [-6.353, 3.922, 17.195], [-1.565, 4.834, 17.166], [-4.22, -0.705, 19.187], [-7.394, 2.967, 19.128], [-2.623, 3.91, 19.156], [-3.454, 1.615, 19.174], [-5.051, -2.986, 19.147], [-1.829, 6.217, 19.153], [-1.818, -0.222, 19.179], [-5.003, 3.487, 19.146], [-6.607, -1.142, 19.164], [-5.827, 1.135, 19.131], [-1.04, 2.074, 19.126], [-4.217, 5.765, 19.135], [-6.873, 0.22, 21.202], [-2.126, 1.167, 21.163], [-5.316, 4.877, 21.127], [-6.033, 2.526, 21.099], [-1.308, 3.442, 21.162], [-2.866, -1.157, 21.198], [-4.508, 0.657, 21.188], [-6.122, -3.963, 21.102], [-2.889, 5.304, 21.162], [-2.09, 7.575, 21.207], [-3.678, 3.004, 21.193], [-5.294, -1.6, 21.236]]}}], "notes_on_the_results": {"notes": ["the search could add or remove atoms at the chemical potentials given, as if from a reservoir, and the interface energy includes what that gained; had the two crystals been their only source, with pure elements left over, the same cells would give 2.26 J/m², or less if those elements reacted in turn"]}, "run_times": ["structure search with the learned potential PET-MAD (205 atoms): 776 s on 16 vCPUs (AMD EPYC).", "r²SCAN relaxation in our DFT code (205 atoms): 250 s on 16 vCPUs (AMD EPYC).", "r²SCAN single point in our DFT code (205 atoms): 3,905 s on 16 vCPUs (AMD EPYC)."]}